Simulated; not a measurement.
{"material": "amorphous Hf₅₆Ta₂₇Al₁₇ oxide", "family": "amorphous high-κ oxides", "design": {"base": "Hf", "second": "Ta", "second_percent": 27, "third": "Al", "third_percent": 17, "fourth": null, "fourth_percent": 0, "nitrogen": 0}, "nominal_atomic_percent": {"Al": 5.57, "Hf": 18.36, "O": 67.21, "Ta": 8.85}, "method": "The learned potential PET-MAD-S 1.6 cooled 6 melts of about 98 atoms (starting temperature 4300 to 4500 K) at 96 to 99 K/ps, with its pressure corrected to DFT's, to 45% of their starting temperature, and then to 300 K in a few ps. r²SCAN+rVV10 then relaxed each glass's atoms and volume at 0 K. Springs kept the hot anions from pairing. So fast a quench leaves more disorder than a real glass has, and the composition may really crystallise or unmix. VASP then calculated the cells in r²SCAN+rVV10 at one k-point, without spin. A cell counts as relaxed if no force is over 0.15 eV/Å. A learned potential proposes how the ions follow a strain or a field, and directions in which it slides are pinned. That can leave one cell's modulus a fifth too high. The moduli are Voigt's averages, an upper bound. Neighbours are counted within 1.32 times the cation's usual distance to its three nearest anions, and their means are over the cations. The mean bond length averages each kind of bond's median. The formation energy is from the elements' crystals and molecules, whose runs had their own cutoff and k-meshes, with no correction. The electrons' responses are plain r²SCAN's. The spectrum is of independent electrons on a finer mesh, with the empty bands raised by HSE06's shift. Tauc's line is fitted where α is 30,000 to 200,000 per cm, and no gap is given where it ends well below the cells' lowest transitions. The index is at 633 nm, from ε∞ in a finite field, with that spectrum's dispersion.", "check_against_measurements": {"summary": "Against measurements on dense films and bulk glasses of oxides and oxynitrides, this method's mean error, and its root-mean-square error in a change, were: density 1% low and 5% (45 cases); Young's modulus 18% low and 21% (29 cases); index 1% high and 3% (34 cases); dielectric constant κ 3% low and 37% (76 cases); Tauc gap 13% low and 23% (31 cases, and 1 with no value). Over amorphous materials of all sorts, they were 1% high and 2% for 50 bond lengths, and 1% high and 13% for 53 coordination numbers. No formation energy or thermal conductivity was compared.", "properties": {"density": {"bar": "met", "least_change_taken_as_resolved": "12%"}, "Young's modulus": {"bar": "missed, with an error in a change of 21% (23% among films), against a bar of 11% and 64% for predicting no change", "least_change_taken_as_resolved": "26%"}, "refractive index": {"bar": "missed, with an error in a change of 4.1% among films, against a bar of 3.5% and 19% for predicting no change", "least_change_taken_as_resolved": "7%"}, "dielectric constant κ": {"bar": "missed, with an error in a change of 37% (45% among films), against a bar of 15% and 90% for predicting no change", "least_change_taken_as_resolved": "57%"}, "Tauc gap": {"bar": "missed, with an error in a change of 23%, against a bar of 9% and 39% for predicting no change", "least_change_taken_as_resolved": "26%"}, "mean bond length": {"bar": "missed, with an error in a change of 2.7% among films, against a bar of 2% and 22% for predicting no change", "least_change_taken_as_resolved": "4%"}, "mean coordination number": {"bar": "missed, with an error in a change of 13% (15% among films), against a bar of 10% and 69% for predicting no change", "least_change_taken_as_resolved": "17%"}}}, "density_g_per_cm3": {"mean": 8.24, "standard_error": 0.129, "cells": 6}, "youngs_modulus_gpa": {"mean": 137.895, "standard_error": 4.827, "cells": 6}, "refractive_index": {"mean": 2.027, "standard_error": 0.013, "cells": 4}, "static_dielectric_constant": {"mean": 15.441, "standard_error": 0.621, "cells": 4}, "tauc_gap_ev": {"mean": 5.091, "standard_error": 0.057, "cells": 4}, "mean_coordination": {"mean": 5.974, "standard_error": 0.057, "cells": 6}, "mean_bond_length_angstrom": {"mean": 2.035, "standard_error": 0.003, "cells": 6}, "formation_energy_ev_per_atom": {"mean": -3.445, "standard_error": 0.006, "cells": 6}, "reuss_lower_bound_on_youngs_modulus_gpa": 127.653, "neighbours": {"Al": {"O": {"number": 4.594, "median_distance_angstrom": 1.808}}, "Hf": {"O": {"number": 6.491, "median_distance_angstrom": 2.109}}, "O": {"Al": {"number": 0.373, "median_distance_angstrom": 1.808}, "Hf": {"number": 1.779, "median_distance_angstrom": 2.109}, "Ta": {"number": 0.759, "median_distance_angstrom": 1.974}}, "Ta": {"O": {"number": 5.75, "median_distance_angstrom": 1.974}}}, "spectrum": {"note": "Near and below the gap it includes the defect states that so fast a quench leaves.", "photon_energy_ev": [4.1, 4.6, 5.1, 5.6, 6.1, 6.6, 7.1, 7.6, 8.1], "epsilon_2": [0.0, 0.001, 0.027, 0.355, 1.257, 2.556, 3.673, 4.508, 4.686]}, "notes_on_the_results": {"remarks": ["HSE06's highest filled and lowest empty levels at Γ, which may be a defect's, lie 4.96, 4.72, 5.21, 4.85 eV apart in the cells. It puts the six levels on each side of the gap 1.11 eV further apart, on average, than r²SCAN does.", "Tauc's line is fitted to the cells' mean r²SCAN spectrum of independent electrons, raised by that much, where α is 30,000 to 200,000 cm⁻¹. α first reaches 10,000 cm⁻¹ at 5.30 eV and 100,000 cm⁻¹ at 5.90 eV.", "The cells' own indices are 2.039, 2.042, 2.038, 1.989, and those cells' mean density is 8.058 g/cm³."]}, "run_times": ["melt and quench on the learned potential PET-MAD-S 1.6 (with VASP's single points, to correct its pressure), 6 runs (97 to 98 atoms): 3,229 to 3,578 s each on 4 vCPUs (Intel Xeon).", "r²SCAN+rVV10 relaxation in VASP, 6 runs (97 to 98 atoms): 219 to 1,880 s each on 16 vCPUs (AMD EPYC, Intel Xeon).", "r²SCAN response to a field in VASP, 4 runs (97 to 98 atoms): 876 to 1,807 s each on 16 vCPUs (AMD EPYC, Intel Xeon).", "r²SCAN+rVV10 force constants in VASP, 4 runs (97 to 98 atoms): 476 to 848 s each on 16 vCPUs (AMD EPYC, Intel Xeon).", "r²SCAN+rVV10 elastic constants in VASP, 6 runs (97 to 98 atoms): 1,050 to 1,612 s each on 16 vCPUs (AMD EPYC).", "HSE06 levels in VASP, 4 runs (97 to 98 atoms): 165 to 293 s each on 16 vCPUs (AMD EPYC, Intel Xeon).", "r²SCAN optical spectrum in VASP, 4 runs (97 to 98 atoms): 483 to 753 s each on 16 vCPUs (AMD EPYC)."]}